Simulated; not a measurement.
{"formula": "MoPt2Si3", "space_group": "Pmc2_1", "property": "plasma frequency and Fermi velocity", "method": {"name": "r²SCAN", "program": "The DFT code and BoltzTraP2 26.3.1", "known_error": "In our tests on 28 metals, its plasma frequencies missed the measured ones by 13% in the median and were mostly too high, most of all in the magnets Fe and FeSn, at 1.7 and 2.6 times the measured."}, "notes": ["BoltzTraP2 interpolated the bands from 520 irreducible k-points. The sums over the Fermi surface are at 300 K, without spin–orbit coupling. The plasma frequency is Drude's, unscreened. All electrons are taken to have one mean free path λ, which isn't calculated. Correlations that make electrons heavier are left out."], "values": {"plasma_frequency_eV": 3.63, "rms_fermi_velocity_1e5_m_per_s": 6.47, "resistivity_times_mean_free_path_1e-16_ohm_m2": 25.0, "lowest_plasma_frequency_eV": 2.55, "highest_plasma_frequency_eV": 4.2, "resistivity_times_mean_free_path_along_best_axis_1e-16_ohm_m2": 19.5, "resistivity_times_mean_free_path_along_worst_axis_1e-16_ohm_m2": 50.3}, "structure": {"cell": {"a": 3.486, "b": 9.205, "c": 5.501}, "sites": [["Mo", "2a", 0, 0.1051, 0], ["Pt", "2a", 0, 0.2148, 0.4988], ["Pt", "2b", 0.5, 0.4705, 0.5001], ["Si", "2a", 0, 0.3729, 0.1553], ["Si", "2b", 0.5, 0.0649, 0.3277], ["Si", "2b", 0.5, 0.2783, 0.816]], "relaxed_in": "r²SCAN", "starting_structure": "a measured one from the Crystallography Open Database"}, "ground_state": {"method": "r²SCAN", "program": "dft", "energy_above_hull_meV_per_atom": 0, "magnetic_order": "none"}, "notes_on_the_results": {"notes": ["The plasma frequency is 4.20 eV along a, 3.93 along c and 2.55 along b, with a root mean square of 3.63.", "The resistivity times λ is 19.5 × 10⁻¹⁶ Ω m² along c, 20.4 along a and 50.3 along b, with a harmonic mean of 25.0."]}, "run_times": {"this_property": ["r²SCAN single point with band energies, 5 runs (12 atoms, 240 k-points): from 15 s (bands at 90 k-points) to 30 s (bands at 520 k-points) on 16 vCPUs, summing to 1.9 min.", "BoltzTraP2, band interpolation and Boltzmann transport, 3 runs (12 atoms, 4 bands): from 4 s (90 irreducible k-points) to 5 s (520 irreducible k-points) on 4 vCPUs (Intel Xeon), summing to 13 s.", "Together these used 32 vCPU-minutes."]}}